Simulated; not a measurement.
{"formula": "Pd2PtZn3", "space_group": "P4/mmm", "property": "optical response and colour of a metal", "method": {"name": "r²SCAN", "program": "dft", "known_error": "In our tests on 21 metals, its reflectance near 633 nm missed the measured one by 4 percentage points in the median, but by 19 to 28 in copper, TiN and AuAl₂, and in an earlier test by 38 in VN."}, "notes": ["The spectrum is that of independent particles, without local fields or spin–orbit coupling. The free electrons' damping isn't calculated, but taken as 0.1 eV. The transitions between bands are smeared by 0.1 eV, and their lifetimes, which would smooth peaks and dips, are left out.", "A reflectance is a flat surface's at normal incidence, and the colour is that of its mirror reflection in daylight. They and ε are means over polarisations. The film is free-standing and has that mean ε, and the sunlight is AM1.5G. The sphere is far smaller than the wavelength, and a value for a range is a mean over photon energy.", "The lowest plasmon is taken as the first energy at which ε₁ rises through zero with an ε₂ under 2, or under 5 if that zero is sharp."], "values": {"unscreened_plasma_energy_of_free_electrons_eV": 7.2, "least_unscreened_plasma_energy_over_polarisations_eV": 6.4, "polarisation_of_plasmon_and_onset": "along c", "lowest_plasmon_eV": null, "interband_onset_eV": null, "reflectance_percent": {"450 nm": 49, "550 nm": 56, "633 nm": 60, "650 nm": 61}, "permittivity_at_633_nm": {"ε1": -5.3, "ε2": 12}, "interband_ε2": {"0.5 eV": 27, "0.75 eV": 13, "1 eV": 12, "1.25 eV": 12, "1.5 eV": 11, "2 eV": 11, "3 eV": 9.2, "5 eV": 6.7}, "plasmonic_quality_−ε1/ε2_at_633_nm": 0.44, "colour_CIELAB": {"L*": 80, "a*": 0, "b*": 7, "C*": 7}, "sunlight_absorbed_by_an_opaque_piece_percent": 33, "daylight_through_a_10_nm_film_percent": 35, "width_of_hyperbolic_range_eV": 0.0, "absorption_of_a_small_sphere_in_water_um2_per_um3": {"400 to 700 nm": 23, "700 to 1350 nm": 5.5}, "mean_interband_ε2_from_800_to_2500_nm": 13}, "structure": {"cell": {"a": 2.877, "c": 10.149}, "sites": [["Pd", "2g", 0, 0, 0.3354], ["Pt", "1a", 0, 0, 0], ["Zn", "1d", 0.5, 0.5, 0.5], ["Zn", "2h", 0.5, 0.5, 0.1681]], "relaxed_in": "r²SCAN", "starting_structure": "a calculated one from the Alexandria database"}, "ground_state": {"method": "r²SCAN", "program": "dft", "energy_above_hull_meV_per_atom": 6, "magnetic_order": "none"}, "notes_on_the_results": {"notes": ["The free electrons' plasma energy is 7.20 eV (6.4 across c and 8.6 along c). The plasmon is given for light polarised along c, where the crystal conducts best. That polarisation's ε₁ first rises through zero at 4.11 eV, but with an ε₂ of 6.1 that is too damped to count as a plasmon. That polarisation has no plasmon up to 24 eV.", "For light polarised along c, the ε₂ of the transitions between bands is already over 1 at 0.3 eV, the lowest energy that is looked at, so no onset is given.", "At 633 nm, by axis, ε is −1.8 + 14i across c and −12 + 7.3i along c. Depending on the polarisation, it reflects 51% across c and 77% along c, a contrast of 26 points.", "The absorption of a small sphere of it in water has no strong, clear peak between 0.5 and 5 eV, but rises to 58 μm² per μm³ by 5 eV. The sphere's plasmon needs ε₁ near −3.5 and a small ε₂.", "From 4.78 eV to 5.80 eV, ε₁ is negative for one polarisation and positive for another, and that is the widest of several such stretches. But to count as hyperbolic it has to be larger in size than ε₂ in both, and no such range is 0.05 eV wide. Within that stretch it comes nearest at 5.21 eV, where ε is 1.3 + 6.7i across c and −1.2 + 6.0i along c."]}, "run_times": {"this_property": ["r²SCAN single point with independent-particle optics (6 atoms, 726 k-points, 363-point k-mesh for the optics, 89 bands, k·p interpolation between the k-points): 65 s on 4 vCPUs (AMD EPYC)."]}}